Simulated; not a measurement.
{"formula": "Y2ZnIn", "space_group": "P4/mmm", "property": "orbital make-up of the electronic states", "method": {"name": "r²SCAN, with Löwdin's projections of the states", "program": "our DFT code", "known_error": "In our tests on 61 crystals, our DFT code and VASP agreed within 0.05 eV on a centre and 1 point on a share nine times in ten, but another choice of orbitals often changes a share by 10 to 60% of itself, and typically moves a centre by 0.1 eV, or by 0.3 for an early metal's d and 0.7 for a metal's p."}, "notes": ["Our DFT code projects the states on free atoms' orbitals, made orthogonal by Löwdin's method, and our own script averages over energy, so counts and shares are approximate.", "A shell's centre is the mean energy of the middle 80% of its filled states, over all its element's atoms, and its marks are the means around their 10% and 90% points. Its count includes its share of the bonds, so a formally empty shell has one too.", "In our tests against measurement (in arXiv:1505.05245 and arXiv:2007.11150), r²SCAN put the d states of Zn and Cd 1.6 to 3.2 eV too high.", "Energies are from the Fermi level, and states are counted down to −17 eV. A shell may have gaps between its marks, so its centre is a mean and needn't be a level. Weight in a distant band can pull a mark far out, and the centre too.", "Densities of states are of both spins, and are converged to about 5%, except beside narrow peaks and in dips. Those at the Fermi level are averaged over about 0.1 eV, so beside a steep edge they take in its tail.", "The rest of the states lies in shells that aren't named, such as most elements' outer s, or in no orbital, as between the atoms. Most metals' empty p shells aren't projected on, so their neighbours' counts and shares take in part of that weight.", "The d shell of Y is wide enough to take in part of the neighbours' states, so its weight in the filled states and at the Fermi level can be too high.", "These states are calculated without spin–orbit coupling, which would split In 5p."], "caution": "The crystal's structure or ground state is in some doubt; see the notes after the results.", "values": {"filled_shells": {"Y 4d": {"electrons_per_atom": 2.3, "centre_eV": -1.79, "lower_mark_eV": -5.1, "upper_mark_eV": -0.2}, "Zn 3d": {"electrons_per_atom": 9.9, "centre_eV": -7.22, "lower_mark_eV": -7.3, "upper_mark_eV": -7.1}, "In 5s": {"electrons_per_atom": 1.2, "centre_eV": -5.77, "lower_mark_eV": -7.3, "upper_mark_eV": -3.2}, "In 5p": {"electrons_per_atom": 2.4, "centre_eV": -2.02, "lower_mark_eV": -5.1, "upper_mark_eV": -0.6}}, "states_at_the_fermi_level_per_eV_per_atom": 0.68, "mean_states_per_eV_per_atom_in_ranges_from_the_fermi_level": {"−1.5 to 0 eV": 0.63, "−0.3 to 0 eV": 0.72, "0 to 0.3 eV": 0.51, "0 to 1.5 eV": 0.78}, "shares_at_the_fermi_level_percent": {"Y 4d": 81, "In 5p": 8, "In 5s": 1, "Zn 3d": 1, "the rest": 9}, "states_at_the_fermi_level_per_eV_per_atom_of_its_element": {"Y 4d": 1.1, "Zn 3d": 0.021, "In 5s": 0.029, "In 5p": 0.22}}, "structure": {"cell": {"a": 3.637, "c": 7.407}, "sites": [["Y", "2g", 0, 0, 0.2322], ["Zn", "1c", 0.5, 0.5, 0], ["In", "1d", 0.5, 0.5, 0.5]], "relaxed_in": "r²SCAN", "starting_structure": "a calculated one from the Open Quantum Materials Database"}, "ground_state": {"method": "r²SCAN", "program": "our DFT code", "energy_above_hull_meV_per_atom": 25, "magnetic_order": "none"}, "notes_on_the_results": {"notes": ["Within 1.5 eV of the Fermi level the density of states, per eV and atom and averaged over about 0.1 eV, is highest (1.33) at +1.40 eV. Within 1.5 eV of the Fermi level it is lowest (0.29) at +0.65 eV.", "The remaining notes are on the crystal's structure and ground state.", "Learned potentials relaxed some other structures of this formula and put them higher, and DFT didn't calculate them, so one may still be lower."]}, "run_times": {"this_property": ["Our DFT code, r²SCAN single point with density of states (4 atoms, 500 k-points, 2,916-point k-mesh for the density of states): 22 s on 4 vCPUs (AMD EPYC)."]}}